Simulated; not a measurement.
{"formula": "Cs2GaBSe4", "space_group": "C2", "property": "relaxed structure and formation energy", "method": {"name": "r²SCAN+rVV10", "program": "dft"}, "notes": ["A learned potential took the relaxation's first steps, and DFT finished it. No distortion of lower symmetry was looked for, except any that an order of spins or orbitals brings, so the crystal may be unstable against one.", "The hull is built from a list of measured and predicted phases of these elements, in the same method. Most of those were relaxed by a learned potential and then loosely by DFT, which in a few left the potential's cell as it was.", "A label such as Cs1 counts that element's sites, in the structure's order.", "Our list of phases has no other structure of this formula, so none was compared.", "The gap in r²SCAN+rVV10 is typically 20 to 30% too narrow, by our tests."], "structure": {"cell": {"a": 7.351, "b": 12.436, "c": 5.966, "beta": 113.71}, "sites": [["Cs", "2a", 0, 0, 0], ["Cs", "2b", 0, 0.2834, 0.5], ["Ga", "2a", 0, 0.6426, 0], ["B", "2b", 0, 0.646, 0.5], ["Se", "4c", 0.1684, 0.7438, 0.8005], ["Se", "4c", 0.1698, 0.5465, 0.373]], "relaxed_in": "r²SCAN+rVV10", "before_relaxation": {"source": "a calculated one from the Open Quantum Materials Database", "space_group": "C2", "cell": {"a": 7.725, "b": 12.728, "c": 6.034, "beta": 112.78}, "sites": [["Cs", "2a", 0, 0, 0], ["Cs", "2b", 0, 0.2839, 0.5], ["Ga", "2a", 0, 0.6408, 0], ["B", "2b", 0, 0.6452, 0.5], ["Se", "4c", 0.1635, 0.7392, 0.7964], ["Se", "4c", 0.166, 0.549, 0.375]]}}, "values": {"formation_energy_eV_per_atom": -0.947, "energy_above_hull_meV_per_atom": 51, "cohesive_energy_eV_per_atom": 3.66, "band_gap_eV": 2.7, "gap_is_direct": false, "least_direct_gap_eV": 2.94, "density_g_per_cm3": 4.4, "volume_Å3_per_atom": 31.21, "magnetic_order": "none", "dimensions_of_bonding": 3, "is_polar": true, "nearest_neighbours_Å": {"B–Se": 2.1, "Ga–Se": 2.39, "Cs–Se": 3.59}, "neighbours": {"Cs1": "8 Se at 3.59 to 3.94 Å [2 more Se at 4.55 Å]", "Cs2": "8 Se at 3.59 to 3.93 Å [2 more Se at 4.53 Å]", "Ga": "4 Se at 2.39 Å [GaSe₄, with angles of 89, 116, 120 and 123°]", "B": "4 Se (2 at 2.10 and 2 at 2.11 Å)", "Se1": "1 B at 2.11 Å, 1 Ga at 2.39 Å (B–Se–Ga 83°) and 4 Cs at 3.59 to 3.93 Å", "Se2": "1 B at 2.10 Å, 1 Ga at 2.39 Å (B–Se–Ga 83°) and 4 Cs at 3.59 to 3.94 Å"}, "shortest_distances_of_other_pairs_Å": {"Cs–B": 4.05}, "lowest_mixture_of_other_formulas": [{"formula": "CsGaSe2", "space_group": "C2/c", "share_of_atoms": 0.5, "formation_energy_eV_per_atom": -1.182, "structure_is_from": "Alexandria"}, {"formula": "CsBSe3", "space_group": "P2_1/c", "share_of_atoms": 0.226, "formation_energy_eV_per_atom": -0.706, "structure_is_from": "the Materials Project"}, {"formula": "Cs4B9Se9", "space_group": "P-1", "share_of_atoms": 0.153, "formation_energy_eV_per_atom": -0.712, "structure_is_from": "the Materials Project"}, {"formula": "Cs3BSe3", "space_group": "P2_1/c", "share_of_atoms": 0.121, "formation_energy_eV_per_atom": -1.138, "structure_is_by_analogy": true}], "energy_above_that_mixture_meV_per_atom": 51}, "notes_on_the_results": {"notes": ["Through its 4 Se, Ga shares edges with 2 B. Through its 4 Se, B shares edges with 2 Ga. That count leaves out Cs.", "The formation energy is relative to bcc Cs, α-Ga, α-rhombohedral B and trigonal Se.", "No moments survive from a start with parallel spins.", "The band gap is indirect, from a point near k = (0, 0.4, 0) to a point near k = (0.33, 0, 0.37). The least direct gap lies at a point near k = (0, 0.51, 0). Here k is in the reciprocal axes of the conventional cell."], "on_the_method": {"known_error": "On compounds with a large volume per atom in our tests, it missed measured formation enthalpies by 0.06 eV per atom and volumes by 1.7% on average. Its competing phases and elements may have used any of our builds. Put on one zero, their energies agreed within 0.13 meV per atom in nine of ten, but about one magnetic run in fifty ended in another state."}}, "run_times": {"relaxation_and_ground_state": ["The learned potential PET-MAD, first guess at the structure, which DFT may not use (8 atoms): 11 s on 4 vCPUs (AMD EPYC).", "r²SCAN+rVV10 single point, 2 runs (8 atoms): 14 s (150 k-points) and 29 s (36 k-points, spin-polarised) on 4 vCPUs.", "r²SCAN+rVV10 relaxation (8 atoms, 36 k-points, 7 steps): 34 s on 4 vCPUs (Intel Xeon).", "r²SCAN+rVV10 single point with band energies (8 atoms, 36 k-points, bands at 99 k-points): 19 s on 16 vCPUs (Intel Xeon).", "r²SCAN+rVV10 single point with band energies, 2 runs (8 atoms, 36 k-points): 13 s (bands at 46 k-points) and 21 s (bands at 15 k-points) on 4 vCPUs.", "Together these used 13 vCPU-minutes."]}}